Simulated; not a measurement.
{"subject": "a clean grain boundary", "material": "Hf (hcp)", "boundary": "(22-41)[1-100] symmetric tilt boundary", "method": "Plane-wave PAW DFT in our DFT code, at 0 K, without vibrations or spin–orbit coupling. The cell is a periodic bicrystal of 64 atoms, with two equivalent boundaries about 13 Å apart. r²SCAN relaxed its atoms (to 0.01 eV/Å, from a shaken start in place of the program's test for saddles) and its third vector, with the other two held at r²SCAN's bulk lattice. The boundary's energy is the bicrystal's excess over the perfect crystal, on the same k-points in the plane. The work of separation is the energy to part one boundary into two faces in the same repeat, so it has no plastic work and no larger reconstruction. The faces are as the cut leaves them, and may keep part of the boundary. r²SCAN relaxed the faces on a coarser mesh, and their energy is on the bicrystal's. The values in PBEsol and RPBE are single points on r²SCAN's structures, scaled evenly to each method's own bulk volume. The bicrystal's mesh has 64 k-points, a Gaussian smearing of 0.15 eV is extrapolated to none, and the smooth cutoff's middle is 450 eV in r²SCAN, 450 eV in PBEsol and 450 eV in RPBE. The search for lower electronic states was on for these energies.", "search": "Potentials only proposed the structures. 9,709 trials, many with annealing, varied the grains' slide and the boundary's number of atoms, in repeats of up to 2 coincidence cells. Most ran on the learned potential NEP89, and the learned potential PET-MAD ranked the best. The first two searches, which were independent, ended on the same energy. r²SCAN relaxed 4 candidates, and this is the lowest that ended soundly, or the simplest within 0.003 J/m² plus 0.7% of it. The cut is the weakest that the potential found among 59 flat and wavy ones, with the two weakest compared in r²SCAN.", "lab_check": "This sort missed its lab check, of clean boundaries in metals. The median of three of our higher-energy boundaries stood for a polycrystal. The energies were measured hot, and ours are at 0 K. Works of separation are unchecked.", "our_tests": "These are of samples from all our crystals. Of 62 boundaries searched again, about three times as long and from other seeds, 4 fell by 3 to 5% in energy and no other by over 1%. In 30, grains 1.7 times as thick changed the energy by 1.3% on average (at most 6.5%), and the excess volume by 0.03 Å (10% of its mean). Relaxing 13 again, with no symmetry and the program's own tolerances and test for saddles, left 12 within 0.5%, while one grain of the other transformed. On six, VASP's r²SCAN was within 3% of our DFT code's in the work of separation, and in the energy within 4%, or 0.003 J/m² for a twin of 0.02.", "doubts": ["Some of these results are doubtful; see the notes after them."], "geometry": {"relation": "The upper grain is the lower one turned by 180° about the boundary's normal.", "disorientation_deg": 18, "lower_grain's_directions": {"x": "[1-100]", "y": "[1 1 -2 -12]"}, "r²SCAN_lattice_constants_A": [3.198, 3.198, 5.047], "in_series": ["symmetric tilt about [1-100], at 162° (the tilt angle, which is 0° on (0001))", "twins by 180° about the boundary's normal"]}, "boundary_energy_J_m2": {"r²SCAN": 0.753, "PBEsol": 0.693, "RPBE": 0.681}, "work_of_separation_J_m2": {"r²SCAN": 3.42, "PBEsol": 3.54, "RPBE": 2.92}, "agreement": "The methods agree on the sign of the boundary's energy, and span 10% of r²SCAN's value. The methods agree on the sign of the work of separation, and span 18% of r²SCAN's value.", "r²SCAN_plain_faces": {"about": "r²SCAN relaxed the perfect crystal's slab, 14 Å thick or more and in its smallest repeat, at the flat cut on this plane that the potential found weakest. Where the grains' planes differ, it's the mean of their two slabs. The work to those faces is the work of that cleaving less the boundary's energy.", "work_of_cleaving_the_perfect_crystal_J_m2": 4.13, "work_of_separation_to_those_faces_J_m2": 3.37}, "r²SCAN_form": {"about": "A bond joins atoms within 3.84 Å. An atom is disturbed if its nearest shells, of twelve or more atoms, lie, as a root mean square, over a tenth of the shortest bond from their places in either grain. A hole's radius is the distance from its middle to the nearest nucleus. Counts are for one boundary.", "excess_volume_A3_per_A2": 0.1, "repeat_in_coincidence_cells": 1, "repeat's_area_A2": 56.6, "the_boundary's_plane_is": "a mirror", "disturbed_atoms_per_nm2": 17.7, "net_bonds_missing_per_nm2": 5.3, "bonds_cut_in_separation_per_nm2": 42.4, "shortest_distances_A": {"bicrystal": {"Hf–Hf": 2.91}, "bulk": {"Hf–Hf": 3.13}}, "roomiest_hole's_radius_A": {"bicrystal": 2.33, "bulk": 2.24}}, "r²SCAN_sites": {"about": "The 12 most disturbed of the boundary's unlike sites, and then the bulk's.", "columns": ["element", "height_over_the_boundary_A", "in_each_repeat", "bonds", "shortest_bond_A", "mean_bond_A", "voronoi_volume_A3"], "rows": [["Hf", 0.0, 1, 10, 2.91, 3.03, 21.2], ["Hf", 0.0, 1, 12, 2.97, 3.34, 25.8], ["Hf", 1.46, 2, 11, 2.92, 3.1, 21.6], ["Hf", 0.0, 1, 12, 3.1, 3.22, 23.5], ["Hf", 1.9, 2, 12, 3.01, 3.29, 24.8], ["Hf", 0.0, 1, 12, 2.94, 3.13, 21.7], ["Hf", 2.88, 2, 11, 2.91, 3.1, 21.8], ["Hf", 1.66, 2, 12, 3.07, 3.2, 23.1], ["Hf", 1.57, 2, 12, 2.99, 3.13, 21.7], ["Hf", 3.6, 2, 12, 3.02, 3.22, 23.4], ["Hf", 4.37, 2, 12, 2.96, 3.15, 22.0], ["Hf", 3.11, 2, 12, 3.0, 3.14, 21.9], ["Hf", "bulk", null, 12, 3.13, 3.16, 22.4]]}, "r²SCAN_other_forms": [{"repeat_in_coincidence_cells": 1, "boundary_energy_J_m2": 0.795, "excess_volume_A3_per_A2": 0.16}, {"repeat_in_coincidence_cells": 1, "boundary_energy_J_m2": 0.824, "excess_volume_A3_per_A2": 0.13}], "r²SCAN_structure": {"about": "The relaxed bicrystal, in Cartesian Å. One boundary lies at z = 12.74, and the other at about 0.", "cell": [[5.54, 0.0, 0.0], [2.77, 10.219, 0.0], [0.0, 0.0, 25.478]], "atoms": ["Hf 4.43 5.70 0.00", "Hf 6.47 8.12 0.00", "Hf 1.75 0.51 0.00", "Hf 3.51 2.88 0.00", "Hf 6.26 3.01 1.46", "Hf 4.55 0.55 1.57", "Hf 3.72 8.22 1.66", "Hf 1.76 5.81 1.90", "Hf 3.55 3.26 2.88", "Hf 1.81 0.76 3.11", "Hf 6.48 8.44 3.32", "Hf 4.58 6.01 3.60", "Hf 6.40 3.52 4.37", "Hf 4.60 1.02 4.67", "Hf 3.70 8.70 4.92", "Hf 1.85 6.24 5.23", "Hf 3.67 3.75 5.93", "Hf 1.84 1.27 6.24", "Hf 6.47 8.95 6.50", "Hf 4.64 6.47 6.80", "Hf 6.46 3.98 7.51", "Hf 4.61 1.52 7.82", "Hf 3.71 9.20 8.07", "Hf 1.91 6.70 8.36", "Hf 3.73 4.21 9.14", "Hf 1.83 1.78 9.42", "Hf 6.50 9.46 9.62", "Hf 4.76 6.96 9.86", "Hf 6.55 4.41 10.84", "Hf 4.59 2.00 11.08", "Hf 3.76 9.67 11.17", "Hf 2.05 7.20 11.28", "Hf 3.88 4.52 12.74", "Hf 1.84 2.10 12.74", "Hf 6.56 9.70 12.74", "Hf 4.80 7.34 12.74", "Hf 2.05 7.20 14.20", "Hf 3.76 9.67 14.31", "Hf 4.59 2.00 14.39", "Hf 6.55 4.41 14.64", "Hf 4.76 6.96 15.62", "Hf 6.50 9.46 15.85", "Hf 1.83 1.78 16.06", "Hf 3.73 4.21 16.34", "Hf 1.91 6.70 17.11", "Hf 3.71 9.20 17.41", "Hf 4.61 1.52 17.66", "Hf 6.46 3.98 17.97", "Hf 4.64 6.47 18.67", "Hf 6.47 8.95 18.98", "Hf 1.84 1.27 19.24", "Hf 3.67 3.75 19.54", "Hf 1.85 6.24 20.25", "Hf 3.70 8.70 20.56", "Hf 4.60 1.02 20.81", "Hf 6.40 3.52 21.10", "Hf 4.58 6.01 21.88", "Hf 6.48 8.44 22.16", "Hf 1.81 0.76 22.36", "Hf 3.55 3.26 22.60", "Hf 1.76 5.81 23.58", "Hf 3.72 8.22 23.82", "Hf 4.55 0.55 23.91", "Hf 6.26 3.01 24.02"]}, "notes_on_the_results": {"doubts": ["With all its atoms free, the cleaved cell's thin grains or its second boundary changed, and r²SCAN's work of separation was 2.62 J/m². So the half of it around that boundary was held, which can leave the work a few per cent high.", "On the final mesh the cleaved cell has a force of 0.4 eV/Å left, counting its held atoms.", "The grains are distorted even in their middles (an atom's neighbours lie up to 0.18 Å from their places), so the two boundaries interact. ", "Its other forms may differ from it only in their grains' thickness.", "In r²SCAN the cleaved cell is spin-polarised."]}, "run_times": ["search for the boundary's low forms, on the learned potential NEP89 (in LAMMPS) and the learned potential PET-MAD, 4 runs: 765 to 1,038 s each on 16 vCPUs (AMD EPYC, Intel Xeon).", "r²SCAN relaxation of the bulk, in our DFT code (2 atoms): 24 s on 16 vCPUs (AMD EPYC).", "r²SCAN relaxation of one form of the boundary, with single points of it and of the perfect crystal, in our DFT code, 4 runs (62 to 68 atoms): 439 to 1,659 s each on 16 vCPUs (AMD EPYC, Intel Xeon, Intel Xeon 6975P-C).", "r²SCAN single points of the bicrystal and the perfect crystal, in our DFT code (64 atoms): 7,148 s on 16 vCPUs (Intel Xeon).", "search for the weakest cut, on the learned potential PET-MAD, 2 runs (64 atoms): 54 to 70 s each on 16 vCPUs (AMD EPYC, Intel Xeon).", "r²SCAN relaxation and single point of the cleaved cell, in our DFT code, 3 runs (64 atoms): 4,492 to 5,035 s each on 16 vCPUs (AMD EPYC, Intel Xeon).", "PBEsol relaxation of the bulk, in our DFT code (2 atoms): 19 s on 16 vCPUs (AMD EPYC).", "PBEsol single points of the bicrystal and the perfect crystal, in our DFT code (64 atoms): 48 s on one H100.", "PBEsol single point of the cleaved cell, in our DFT code (64 atoms): 45 s on one H100.", "RPBE relaxation of the bulk, in our DFT code (2 atoms): 31 s on 16 vCPUs (Intel Xeon).", "RPBE single points of the bicrystal and the perfect crystal, in our DFT code (64 atoms): 33 s on one H100.", "RPBE single point of the cleaved cell, in our DFT code (64 atoms): 88 s on one H100.", "r²SCAN single points of the bicrystal and the perfect crystal, in our DFT code, 2 runs (62 to 68 atoms): 77 to 84 s each on one H100.", "search for the perfect crystal's weakest flat cut, on the learned potential PET-MAD (36 atoms): 23 s on 8 vCPUs (AMD EPYC).", "r²SCAN relaxation and single point of the cleaved cell, in our DFT code (36 atoms): 63 s on one H100."]}